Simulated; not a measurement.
{"formula": "Gd2USe5", "space_group": "Pnma", "property": "Bader charges", "method": {"name": "r²SCAN, with Bader's analysis of the density", "program": "our DFT code", "known_error": "In our tests on over 100 crystals, our DFT code's and VASP's mean charges of an element differed by 0.01 e in the median, and by about 0.3 e at most, in perchlorates, where our DFT code's match a calculation with all the electrons."}, "notes": ["Sites are numbered by element in the order of the structure's list, and are given only where an element's atoms differ by 0.05 e or more.", "A Bader charge is not an oxidation state: in a salt it's usually smaller, and in an alloy it also counts how the atoms share the space.", "Our own script averages the atoms' charges, and gives any maximum of the density on a bond between two like atoms of a non-metal or metalloid to those atoms.", "The values leave out spin–orbit coupling.", "The remaining notes are on the crystal's structure and ground state.", "A partly filled 5f shell has several states in r²SCAN, and a calculation can end in one that is up to 0.1 eV per atom above the lowest, with another gap and another ranking of the magnetic orders.", "The ground state's moments on uranium are the spins alone, without the orbital moments that spin–orbit coupling brings. The real moments on uranium, and their order, may be quite different, or they may vanish.", "r²SCAN puts the filled 5f levels of uranium too high and the empty ones too low, so the real gap may be much wider than r²SCAN's.", "The ground state's band edges weren't searched for again with spin–orbit coupling, so its gap with that may be too wide. The ground state's two gaps alone don't show whether spin–orbit coupling has inverted the bands.", "With spin–orbit coupling a gap in r²SCAN is usually too narrow, unless the bands are inverted, so it needn't be nearer the real one than the gap without.", "r²SCAN can choose the wrong magnetic order, or give one to a crystal that really has none."], "caution": "The crystal's structure or ground state is in some doubt; see the notes after the results.", "structure": {"cell": {"a": 12.313, "b": 8.353, "c": 7.807}, "sites": [["Gd", "8d", 0.1797, 0.0028, 0.0144], ["U", "4c", 0.4891, 0.25, 0.0791], ["Se", "4c", -0.0003, 0.25, 0.0385], ["Se", "4c", 0.2163, 0.25, 0.2971], ["Se", "4c", 0.3169, 0.25, 0.8255], ["Se", "8d", 0.1002, 0.0453, 0.6613]], "relaxed_in": "r²SCAN", "starting_structure": "a calculated one from the Materials Project"}, "values": {"mean_charges_e": {"Gd": 1.87, "U": 1.98, "Se": -1.15}, "charges_of_unlike_sites_e": {"Se1": -1.2, "Se2": -1.21, "Se3": -1.18, "Se4": -1.07}, "mean_basin_volumes_Å3": {"Gd": 17.7, "U": 19.9, "Se": 29.1}}, "ground_state": {"method": "r²SCAN", "program": "our DFT code", "energy_above_hull_meV_per_atom": 8, "magnetic_order": "antiferromagnetic", "kind_of_order_is_decided_in_this_method": false}, "notes_on_the_results": {"notes": ["The remaining notes are on the crystal's structure and ground state.", "The magnetic order is undecided, since the lowest states are too close to rank with confidence.", "The gap depends on the order: in r²SCAN and on the same k-points, another state, with a net moment of 2.0 μB per formula unit, has a gap that is 0.07 eV narrower."]}, "run_times": {"this_property": ["Our DFT code, r²SCAN single point with Bader charges (32 atoms, 64 k-points, spin-polarised): 19 min on 16 vCPUs (AMD EPYC)."]}}